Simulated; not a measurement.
{"formula": "CeRu2CP", "space_group": "Cmcm", "property": "electric field gradients and quadrupole couplings", "method": {"name": "r²SCAN", "program": "dft", "known_error": "In our tests on 74 crystals, none a known magnet or with a U, 83 quadrupole couplings lay typically 10% from the measured ones, but small ones can be far off, and in four salts with nearly degenerate d orbitals Fe's Mössbauer splittings were mostly 1.6 to 3 times too large."}, "notes": ["The gradients are for atoms at rest. Vzz is the tensor's principal value of largest size. A coupling is the size of eQVzz/h, for the isotope's tabulated quadrupole moment Q (Stone, IAEA, INDC(NDS)-0833, 2021).", "Spin–orbit coupling is left out, which can move the gradients at and beside Ce. In our tests it moved some heavy elements' by next to nothing, and Bi's in Bi₂Se₃ by over half.", "The gradients are those of the magnetic state, whose order, uneven filling of the orbitals or slight distortion can give a site a gradient or an asymmetry that the structure's symmetry forbids. Where it makes a site's atoms differ, the largest is given. An NQR line leaves out the hyperfine field of that order, which would split it.", "The remaining notes are on the crystal's structure and ground state.", "r²SCAN leaves the 4f electron of trivalent Ce at the Fermi level, which can make an insulator a metal. A partly filled 4f shell has several states in r²SCAN, and a calculation can end in one that is up to 0.1 eV per atom above the lowest.", "r²SCAN can give a metal moments that are too large, or that the real one lacks, and can choose the wrong order."], "caution": "Some of these results are doubtful; see the notes after them.", "structure": {"cell": {"a": 3.876, "b": 11.026, "c": 7.073}, "sites": [["Ce", "4c", 0, 0.4509, 0.25], ["Ru", "8f", 0, 0.1662, 0.0534], ["C", "4a", 0, 0, 0], ["P", "4c", 0, 0.7281, 0.25]], "relaxed_in": "r²SCAN", "starting_structure": "a calculated one from the Materials Project"}, "values": {"sites": {"Ce": {"Vzz_1e21_V_per_m2": null}, "Ru": {"Vzz_1e21_V_per_m2": 3.02, "asymmetry": 0.91, "Vzz_axis": "towards a neighbouring C", "isotope": "101Ru", "quadrupole_coupling_size_MHz": 33.6, "highest_NQR_line_MHz": 9.02}, "C": {"Vzz_1e21_V_per_m2": -2.67, "asymmetry": 0.36}, "P": {"Vzz_1e21_V_per_m2": -0.08, "asymmetry": 0.23}}}, "ground_state": {"method": "r²SCAN", "program": "dft", "energy_above_hull_meV_per_atom": 0, "magnetic_order": "antiferromagnetic", "kind_of_order_is_decided_in_this_method": false}, "notes_on_the_results": {"notes": ["In 10²¹ V/m², Vzz comes out as +5.85 (asymmetry 0.49) at Ce. That isn't given as a value, since the f shell may be partly filled, and this calculation can't be relied on for which of its orbitals are filled.", "By Löwdin's projections, Ru's d orbitals hold 7.26 electrons, and dxy + dx²−y² − (dxz + dyz)/2 − dz² is +0.35, with z along the axis of Vzz. These counts move charge from anions to cations, so they compare only between sites with like neighbours, and to about 0.03 electron. A positive imbalance makes Vzz more positive, but uneven p orbitals, which aren't counted, often outweigh it.", "At C and P, a coarser mesh of k-points may change the gradient by up to a quarter, or by 0.04 × 10²¹ V/m² where it is small.", "Where the asymmetry is near 1, Vzz's sign and axis say little.", "The remaining notes are on the crystal's structure and ground state.", "The magnetic order is undecided, since the lowest states are too close to rank with confidence."]}, "run_times": {"this_property": ["r²SCAN single point with electric field gradients, 2 runs (20 atoms, spin-polarised): 2.5 min (300 k-points) and 3.0 min (630 k-points) on 16 vCPUs (AMD EPYC).", "r²SCAN single point (20 atoms, 378 k-points, spin-polarised): 1.8 min on 16 vCPUs (AMD EPYC).", "Together these used 2.0 vCPU-hours."]}}